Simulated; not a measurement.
{"formula": "FrAgS", "space_group": "Cmcm", "property": "spin–orbit splittings at the band edges", "method": {"name": "r²SCAN with spin–orbit coupling", "program": "dft", "known_error": "In our tests on 11 semiconductors with no atom heavier than tellurium, r²SCAN's split-off energies were typically 5% under the measured ones (in Carrier and Wei, arXiv:cond-mat/0403409), while its gaps are usually too narrow, and its spin splittings have had only one test against measurement (Sakano et al., arXiv:1205.3005)."}, "notes": ["The bands, and so the gap, were made self-consistent with spin–orbit coupling, with no atom moved.", "The crystal has an inversion, which with time reversal keeps every level twofold, so no band's spins are split.", "Coordinates of k are in the reciprocal axes of the conventional cell.", "The remaining notes are on the crystal's structure and ground state.", "Nearly all the compounds of Fr from which the hull is built are copies of like elements' compounds, so a missing competing phase is likelier than usual.", "r²SCAN+rVV10 puts Cu's and Ag's filled d levels too high, so such a compound's gap is typically 0.6 to 1.1 eV too narrow, and can close."], "structure": {"cell": {"a": 7.115, "b": 8.774, "c": 6.505}, "sites": [["Fr", "4c", 0, 0.3735, 0.25], ["Ag", "4a", 0, 0, 0], ["S", "4c", 0, 0.8045, 0.25]], "relaxed_in": "r²SCAN+rVV10", "starting_structure": "a guess, made by putting other elements into another crystal's structure, with its cell estimated from like compounds, by learned potentials and a fit to DFT's volumes"}, "values": {"r²SCAN_gap_without_the_coupling_eV": 2.17, "r²SCAN_gap_with_the_coupling_eV": 2.16, "valence_top_at": "zone-boundary point k = (0, 1, 0)", "conduction_bottom_at": "near k = (0, 0.13, 0)", "valence_spin_splitting_meV": 0, "valence_spin_splitting_coefficient_α_eV_Å": 0, "conduction_spin_splitting_meV": 0, "conduction_spin_splitting_coefficient_α_eV_Å": 0}, "ground_state": {"method": "r²SCAN+rVV10", "program": "dft", "energy_above_hull_meV_per_atom": 0, "magnetic_order": "none"}, "notes_on_the_results": {"notes": ["Without the coupling, neither edge is a threefold level that lies clear of the other bands, so no split-off energy is given."]}, "run_times": {"this_property": ["r²SCAN single point, 2 runs (6 atoms): 9 s (48 k-points) and 14 s (192 k-points) on 4 vCPUs (Intel Xeon).", "r²SCAN single point with band energies, 3 runs (6 atoms, 48 k-points): from 11 s (bands at 17 k-points) to 20 s (bands at 70 k-points) on 4 vCPUs (Intel Xeon), summing to 44 s.", "r²SCAN+SOC single point with band energies (6 atoms, 48 k-points, with a search for the band edges over many further k-points): 55 s on 16 vCPUs (AMD EPYC).", "Together these used 19 vCPU-minutes."]}}